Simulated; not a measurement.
{"formula": "SrGaPO", "space_group": "P6_3mc", "property": "electronic permittivity and Born charges", "method": {"name": "HSE06 perturbation theory, with the ions held, on the structure from r²SCAN", "program": "dft", "known_error": "In our tests of HSE06 on 19 crystals without moments, the electronic permittivity was typically 2% from the measured one, and at worst 35% too low."}, "notes": ["The indices and the reflectance, at normal incidence, hold well below the gap and above the vibrations, and the polarisability is by Clausius and Mossotti's relation. A single permittivity is a mean over directions, and the single index and the reflectance follow from the mean electronic permittivity. The principal indices are listed lowest first, and the birefringence is their spread.", "Tensors have x along a and y in the plane of a and b, and a Born tensor is that of the atom at its site's listed position, with a row for each direction of the field.", "The structure's stability wasn't tested in HSE06.", "The remaining notes are on the crystal's structure and ground state.", "The gap in r²SCAN is typically 20 to 30% too narrow, by our tests."], "values": {"electronic_permittivity": 5.97, "refractive_index": 2.44, "principal_refractive_indices": [2.11, 2.595, 2.595], "birefringence": 0.486, "reflectance_below_the_gap": 0.176, "electronic_polarisability_Å3_per_formula_unit": 11.7, "electronic_permittivity_tensor": [[6.74, 0, 0], [0, 6.74, 0], [0, 0, 4.45]], "born_charges_e": [{"site": "Sr", "mean": 2.54, "tensor": [[2.4, 0, 0], [0, 2.4, 0], [0, 0, 2.82]]}, {"site": "Ga", "mean": 2.5, "tensor": [[2.83, 0, 0], [0, 2.83, 0], [0, 0, 1.85]]}, {"site": "P", "mean": -2.49, "tensor": [[-2.98, 0, 0], [0, -2.98, 0], [0, 0, -1.51]]}, {"site": "O", "mean": -2.55, "tensor": [[-2.25, 0, 0], [0, -2.25, 0], [0, 0, -3.16]]}]}, "structure": {"cell": {"a": 3.932, "c": 11.705}, "sites": [["Sr", "2b", "1/3", "2/3", 0], ["Ga", "2a", 0, 0, 0.2289], ["P", "2b", "1/3", "2/3", 0.2979], ["O", "2a", 0, 0, 0.0703]], "relaxed_in": "r²SCAN", "starting_structure": "a guess, made by putting other elements into another crystal's structure, and relaxing or resizing it with learned potentials"}, "ground_state": {"method": "r²SCAN", "program": "dft", "energy_above_hull_meV_per_atom": 0, "magnetic_order": "none"}, "run_times": {"this_property": ["HSE06 single point (8 atoms, 50 k-points): 12 s on 16 vCPUs (AMD EPYC).", "HSE06 DFPT permittivity and Born charges with their ground state (8 atoms, 50 k-points, 400-point k-mesh for the field's response in a reduced basis, 1,536-point k-mesh for the sum of the electric susceptibility, 9-point k-mesh for the exact exchange in that response): 4.8 min on 32 vCPUs (AMD EPYC).", "Together these used 2.6 vCPU-hours."]}}